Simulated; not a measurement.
{"formula": "KCaAsCl6", "space_group": "P312", "property": "spin–orbit splittings at the band edges", "method": {"name": "r²SCAN with spin–orbit coupling", "program": "dft", "known_error": "In our tests on 11 semiconductors with no atom heavier than tellurium, r²SCAN's split-off energies were typically 5% under the measured ones (in Carrier and Wei, arXiv:cond-mat/0403409), while its gaps are usually too narrow, and its spin splittings have had only one test against measurement (Sakano et al., arXiv:1205.3005)."}, "notes": ["The bands, and so the gap, were made self-consistent with spin–orbit coupling, with no atom moved.", "Coordinates of k are in the reciprocal axes of the conventional cell.", "The remaining notes are on the crystal's structure and ground state.", "The gap of a halide in r²SCAN+rVV10 is typically 25 to 35% too narrow, by our tests."], "structure": {"cell": {"a": 6.813, "c": 6.519}, "sites": [["K", "1a", 0, 0, 0], ["Ca", "1d", "1/3", "2/3", 0.5], ["As", "1f", "2/3", "1/3", 0.5], ["Cl", "6l", 0.3795, 0.0238, 0.7243]], "relaxed_in": "r²SCAN+rVV10", "starting_structure": "a calculated one from the Alexandria database"}, "values": {"r²SCAN_gap_without_the_coupling_eV": 3.85, "r²SCAN_gap_with_the_coupling_eV": 3.74, "valence_top_at": "near k = (0.08, 0.08, 0.5)", "conduction_bottom_at": "near k = (0.33, 0.33, 0.23)", "valence_spin_splitting_meV": 8, "valence_spin_splitting_coefficient_α_eV_Å": "under 0.05", "conduction_spin_splitting_meV": 180}, "ground_state": {"method": "r²SCAN+rVV10", "program": "dft", "energy_above_hull_meV_per_atom": 62, "magnetic_order": "none"}, "notes_on_the_results": {"notes": ["Without the coupling, neither edge is a threefold level that lies clear of the other bands, so no split-off energy is given.", "Spins at the valence edge: the band's two branches lie 7.9 meV apart. The edge lies 0.154 Å⁻¹ from A, where time reversal makes them meet, and 2.4 meV higher than the band there. Near A they have no splitting that is linear in k, or one with a coefficient under 0.05 eV Å. The fit gives about 0.030, which is too small to be resolved here.", "Spins at the conduction edge: the band's two branches lie 175 meV apart, with their spins along [0 0 1]. The edge is a valley away from the k-points at which time reversal makes them meet, so it has no linear coefficient. Of such points the band comes nearest to the edge at A, 150 meV higher, near which its branches part by 2αk, with α of 0.22 eV Å along [0 0 1] and 0.17 across it."]}, "run_times": {"this_property": ["r²SCAN single point, 2 runs (9 atoms): 8 s (4×4×4 k-mesh) and 11 s (150 k-points) on 4 vCPUs (Intel Xeon).", "r²SCAN single point with band energies, 3 runs (9 atoms, 4×4×4 k-mesh): from 17 s (bands at 21 k-points) to 22 s (bands at 49 k-points) on 4 vCPUs (Intel Xeon), summing to 57 s.", "r²SCAN+SOC single point with band energies (9 atoms, 4×4×4 k-mesh, with a search for the band edges over many further k-points): 43 s on 16 vCPUs (Intel Xeon).", "Together these used 17 vCPU-minutes."]}}